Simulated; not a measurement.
{"material": "amorphous Hf₀.₇Ti₀.₃O₂ on Si₃Ge", "family": "amorphous insulators on silicon, germanium and other cubic channels", "design": {"channel": "Si3Ge", "host": "Hf", "guest": "Ti", "share": 0.3, "nitrogen": 0}, "what": "one cell of amorphous Hf₀.₇Ti₀.₃O₂", "formula": "Hf23Ti10O66", "method": "Quenched from the melt with the learned potential PET-MAD, which also gave the vibrations, and relaxed with its cell in r²SCAN (our DFT code). The gap with vibrations is from one snapshot, so its difference from the gap at rest is noisy. A gap is at Γ. It passes over one filled level for every 20 anions, and up to as many empty ones that are spread over fewer than ten atoms. The optical permittivity is from r²SCAN in VASP.", "check_against_measurements": {"summary": "This method failed its check, against internal photoemission from one group on 12 channels and photoemission from seven groups on silicon. Between channels, a change in the insulator's conduction edge over the channel's valence edge was 0.68 eV off (root mean square), where 0.5 was allowed and predicting no change gives 0.70. A change of insulator was 0.69 eV off for electrons, against 0.64, and 0.87 for holes, against 0.92. Without silica, both were about twice as far off as predicting no change. Against internal photoemission, the conduction edges of insulators other than silica lay 0.5 eV too low on silicon, on average, and 0.5 eV too high on germanium. Barriers for holes were 0.7 eV too high on average, and Al₂O₃'s and HfO₂'s on silicon 0.9 to 2.3 eV too high. Nine of the alloy channels weren't compared, SiGe among them. The channel's gap, which the barrier for electrons subtracts, is unchecked, as are the density, the permittivity and the bonds.", "properties": {}}, "caveats": ["By our own rule, a cell is partly crystallised if its cations' strongest Bragg peak is over half a perfect crystal's. Glassy ones have 0.15 to 0.4 of it, and some lie between.", "The hybrid's gaps of these glasses can miss those of real films by about 2 eV either way. Silica's is 9.9 eV against a measured 8.9 (Afanas'ev and Stesmans, 2000)."], "quench_ps": 13.8, "partly_crystallised": false, "density_g_cm3": 7.293, "optical_permittivity_zz": 4.235, "gap_ev": {"r2scan": 3.811, "hse06": 5.078, "dielectric_dependent_pbe0": 5.711, "dielectric_dependent_pbe0_with_vibrations": 5.562}, "cations": {"Hf": {"anions_around": 6.435, "median_bond_angstrom": 2.116}, "Ti": {"anions_around": 5.2, "median_bond_angstrom": 1.907}}, "largest_force_left_ev_angstrom": 0.025, "structure_from_learned_potential": {"lattice_angstrom": [[10.872, 0.0, 0.0], [0.0, 10.872, 0.0], [0.0, 0.0, 10.872]], "sites_fractional": [["Hf", 0.7609, 0.8814, 0.5671], ["Hf", 0.6596, 0.5846, 0.736], ["Hf", 0.9565, 0.4772, 0.2217], ["Ti", 0.3782, 0.5483, 0.823], ["Ti", 0.5206, 0.1914, 0.0902], ["O", 0.1293, 0.0636, 0.3811], ["O", 0.3854, 0.6141, 0.9835], ["Hf", 0.7008, 0.5903, 0.4121], ["O", 0.4385, 0.0757, 0.7389], ["O", 0.1551, 0.8335, 0.4116], ["O", 0.1004, 0.9606, 0.7264], ["O", 0.2203, 0.063, 0.1736], ["O", 0.9713, 0.0986, 0.224], ["Hf", 0.3144, 0.1383, 0.3156], ["O", 0.4969, 0.7684, 0.1556], ["O", 0.3978, 0.1356, 0.9871], ["O", 0.8909, 0.7653, 0.9787], ["O", 0.0585, 0.5821, 0.3464], ["Ti", 0.4337, 0.6453, 0.2855], ["O", 0.391, 0.8763, 0.9218], ["O", 0.3039, 0.5494, 0.2175], ["O", 0.7098, 0.7369, 0.2789], ["Hf", 0.7639, 0.2909, 0.9458], ["O", 0.0945, 0.5361, 0.0886], ["Hf", 0.1172, 0.9169, 0.24], ["O", 0.2955, 0.1045, 0.5277], ["Ti", 0.2223, 0.6463, 0.0683], ["Hf", 0.46, 0.0013, 0.5532], ["O", 0.9562, 0.9127, 0.5257], ["O", 0.758, 0.7623, 0.7197], ["O", 0.8969, 0.9563, 0.8352], ["O", 0.4947, 0.6857, 0.7787], ["O", 0.8357, 0.2318, 0.7883], ["O", 0.127, 0.2931, 0.0797], ["O", 0.5802, 0.6013, 0.5642], ["Ti", 0.8464, 0.3775, 0.6724], ["Hf", 0.5839, 0.8945, 0.2769], ["O", 0.7932, 0.0577, 0.6306], ["O", 0.9607, 0.8064, 0.2739], ["O", 0.6394, 0.8993, 0.9314], ["Hf", 0.7159, 0.1765, 0.5155], ["O", 0.28, 0.3045, 0.4076], ["O", 0.847, 0.6055, 0.1318], ["O", 0.5825, 0.0559, 0.1669], ["Hf", 0.5141, 0.2586, 0.7285], ["Hf", 0.1187, 0.5457, 0.7049], ["Ti", 0.8539, 0.5793, 0.9574], ["O", 0.0299, 0.9303, 0.0711], ["Hf", 0.5169, 0.7589, 0.9669], ["O", 0.0067, 0.3938, 0.7344], ["O", 0.8181, 0.4754, 0.3402], ["Hf", 0.072, 0.3902, 0.9377], ["O", 0.2226, 0.4687, 0.8579], ["O", 0.7948, 0.5237, 0.6098], ["O", 0.2167, 0.7779, 0.1664], ["O", 0.6715, 0.3153, 0.6425], ["O", 0.4905, 0.7726, 0.3968], ["Ti", 0.3483, 0.0262, 0.8804], ["Hf", 0.7833, 0.1078, 0.1753], ["O", 0.8136, 0.7274, 0.4784], ["O", 0.5895, 0.2437, 0.9007], ["O", 0.6905, 0.6626, 0.9215], ["O", 0.5535, 0.5415, 0.3059], ["O", 0.8728, 0.1519, 0.02], ["O", 0.4334, 0.0046, 0.3581], ["Hf", 0.9866, 0.1922, 0.3917], ["Ti", 0.2279, 0.2681, 0.5717], ["Hf", 0.217, 0.4835, 0.3742], ["O", 0.2995, 0.6104, 0.684], ["O", 0.3214, 0.8742, 0.592], ["O", 0.5344, 0.1717, 0.5471], ["O", 0.5092, 0.4517, 0.7813], ["O", 0.054, 0.6877, 0.621], ["O", 0.0572, 0.2044, 0.8712], ["O", 0.1844, 0.015, 0.9301], ["O", 0.7649, 0.4588, 0.8422], ["O", 0.684, 0.2615, 0.1171], ["O", 0.8976, 0.4092, 0.0304], ["Hf", 0.4288, 0.7151, 0.5787], ["Hf", 0.9643, 0.1072, 0.736], ["Hf", 0.1562, 0.9658, 0.5489], ["Ti", 0.8375, 0.7758, 0.1711], ["O", 0.6728, 0.9814, 0.4287], ["O", 0.3352, 0.3004, 0.687], ["O", 0.7979, 0.1823, 0.3476], ["O", 0.167, 0.7227, 0.9224], ["O", 0.8807, 0.2769, 0.5375], ["O", 0.0496, 0.3415, 0.3181], ["Hf", 0.0664, 0.8696, 0.8996], ["Hf", 0.0002, 0.7371, 0.4559], ["O", 0.5675, 0.8613, 0.608], ["Hf", 0.0737, 0.1238, 0.0485], ["O", 0.161, 0.4354, 0.5552], ["Ti", 0.7749, 0.8376, 0.8717], ["O", 0.3379, 0.6058, 0.4415], ["O", 0.4226, 0.2436, 0.2095], ["O", 0.077, 0.1627, 0.5859], ["O", 0.7572, 0.9246, 0.1642], ["O", 0.988, 0.571, 0.8653]]}, "structure_after_r2scan": {"lattice_angstrom": [[10.899, -0.13, 0.263], [-0.13, 10.908, -0.092], [0.263, -0.092, 10.809]], "sites_fractional": [["Hf", 0.7544, 0.8843, 0.5633], ["Hf", 0.6632, 0.5791, 0.7339], ["Hf", 0.9514, 0.4837, 0.2252], ["Ti", 0.379, 0.547, 0.8206], ["Ti", 0.5225, 0.1871, 0.0888], ["O", 0.1253, 0.0584, 0.3837], ["O", 0.3838, 0.6123, 0.9827], ["Hf", 0.6802, 0.6094, 0.3853], ["O", 0.4339, 0.076, 0.7381], ["O", 0.1513, 0.8289, 0.4115], ["O", 0.1039, 0.9564, 0.7274], ["O", 0.2184, 0.0594, 0.1732], ["O", 0.9714, 0.1063, 0.2251], ["Hf", 0.3126, 0.1309, 0.3157], ["O", 0.4902, 0.7747, 0.1538], ["O", 0.4009, 0.1204, 0.9914], ["O", 0.8909, 0.7655, 0.9658], ["O", 0.0547, 0.5832, 0.3514], ["Ti", 0.4242, 0.6452, 0.2779], ["O", 0.3911, 0.8686, 0.9113], ["O", 0.2957, 0.5481, 0.2164], ["O", 0.7123, 0.7453, 0.2555], ["Hf", 0.7616, 0.2925, 0.9498], ["O", 0.0961, 0.5298, 0.0867], ["Hf", 0.119, 0.9095, 0.2416], ["O", 0.2989, 0.1039, 0.5236], ["Ti", 0.2195, 0.6428, 0.0607], ["Hf", 0.4637, 0.0024, 0.5451], ["O", 0.9539, 0.9069, 0.5367], ["O", 0.7516, 0.7687, 0.7151], ["O", 0.8974, 0.9582, 0.8415], ["O", 0.4988, 0.6817, 0.7769], ["O", 0.8395, 0.2308, 0.7923], ["O", 0.1295, 0.2888, 0.0757], ["O", 0.5874, 0.5967, 0.5598], ["Ti", 0.8554, 0.3781, 0.6811], ["Hf", 0.5892, 0.8943, 0.2686], ["O", 0.7919, 0.0586, 0.631], ["O", 0.9585, 0.8097, 0.284], ["O", 0.6389, 0.9006, 0.9367], ["Hf", 0.7213, 0.1813, 0.5234], ["O", 0.2648, 0.2984, 0.4028], ["O", 0.8676, 0.6206, 0.1316], ["O", 0.5872, 0.0556, 0.1628], ["Hf", 0.5121, 0.2584, 0.7326], ["Hf", 0.121, 0.5504, 0.7098], ["Ti", 0.8518, 0.5803, 0.9601], ["O", 0.0176, 0.916, 0.0798], ["Hf", 0.5154, 0.7595, 0.964], ["O", 0.0137, 0.3908, 0.7427], ["O", 0.8031, 0.4882, 0.3356], ["Hf", 0.071, 0.385, 0.939], ["O", 0.2218, 0.4702, 0.8595], ["O", 0.8174, 0.5288, 0.6336], ["O", 0.2166, 0.7739, 0.1624], ["O", 0.6781, 0.3184, 0.6527], ["O", 0.5102, 0.7603, 0.3948], ["Ti", 0.3465, 0.0181, 0.8804], ["Hf", 0.7814, 0.1195, 0.1816], ["O", 0.8025, 0.7296, 0.4709], ["O", 0.5879, 0.2425, 0.9044], ["O", 0.6895, 0.6644, 0.9192], ["O", 0.5436, 0.5429, 0.2788], ["O", 0.8737, 0.1578, 0.0248], ["O", 0.4313, 0.9963, 0.3527], ["Hf", 0.9927, 0.1965, 0.391], ["Ti", 0.2275, 0.268, 0.5747], ["Hf", 0.2084, 0.4814, 0.3751], ["O", 0.3029, 0.6116, 0.6857], ["O", 0.3242, 0.8702, 0.5815], ["O", 0.5381, 0.1762, 0.5515], ["O", 0.5102, 0.4494, 0.7827], ["O", 0.0554, 0.6859, 0.6234], ["O", 0.0602, 0.1963, 0.8708], ["O", 0.1807, 0.005, 0.9364], ["O", 0.7602, 0.4568, 0.8542], ["O", 0.6803, 0.266, 0.1228], ["O", 0.8953, 0.4114, 0.0356], ["Hf", 0.4342, 0.7146, 0.578], ["Hf", 0.9646, 0.1042, 0.7401], ["Hf", 0.1597, 0.9618, 0.5483], ["Ti", 0.8592, 0.796, 0.1577], ["O", 0.6639, 0.9864, 0.4312], ["O", 0.3369, 0.3001, 0.686], ["O", 0.8029, 0.1928, 0.3533], ["O", 0.1658, 0.7211, 0.9177], ["O", 0.8899, 0.2792, 0.5419], ["O", 0.0463, 0.3499, 0.3156], ["Hf", 0.0636, 0.864, 0.8965], ["Hf", 0.9915, 0.7339, 0.4639], ["O", 0.5623, 0.8628, 0.6098], ["Hf", 0.0718, 0.1214, 0.0516], ["O", 0.165, 0.4364, 0.5598], ["Ti", 0.7727, 0.838, 0.8682], ["O", 0.3362, 0.6062, 0.4384], ["O", 0.4234, 0.2387, 0.2118], ["O", 0.0808, 0.1617, 0.5904], ["O", 0.767, 0.9367, 0.1703], ["O", 0.9877, 0.571, 0.8676]]}, "run_times": ["r²SCAN and HSE06 on the channel's crystal in our DFT code (8 atoms): 120 s on 16 vCPUs (Intel Xeon).", "melt, quench and vibrations of the glass with PET-MAD, 6 runs (99 atoms): 1,071 to 1,687 s each on 4 vCPUs (AMD EPYC, Intel Xeon).", "r²SCAN relaxation of the glass in our DFT code, 6 runs (99 atoms): 210 to 593 s each on 16 vCPUs (AMD EPYC).", "levels of the glass in our DFT code, once with HSE06 and twice with dielectric-dependent PBE0, 6 runs (99 atoms): 359 to 707 s each on 16 vCPUs (AMD EPYC, Intel Xeon).", "melt and quench of the insulator on the channel with PET-MAD, 10 runs (215 atoms): 552 to 2,892 s each on 16 vCPUs (AMD EPYC, Intel Xeon).", "r²SCAN relaxation of the stack in our DFT code, 10 runs (215 atoms): 190 to 513 s each on 16 vCPUs (AMD EPYC, Intel Xeon)."]}